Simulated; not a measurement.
{"formula": "Ac3Cu2CmO8", "space_group": "P4mm", "property": "relaxed structure and formation energy", "method": {"name": "r²SCAN+U (U = 3 eV on Cu)", "program": "dft", "known_error": "On oxides, oxysalts and halides of mono- and divalent Cu in our tests, each left out of the fit of its elements' energies, it missed measured formation enthalpies by 0.02 eV per atom on average."}, "notes": ["DFT took every step of the relaxation. No distortion of lower symmetry was looked for, except any that an order of spins or orbitals brings, so the crystal may be unstable against one.", "The values with spin–orbit coupling rest on a further run, with no atom moved and the spins started along c. All the others leave it out. With Pa to Cm we haven't tested the coupling's effect on the formation energy against measurement, and it can differ much between functionals and between programs.", "The hull is built from a list of measured and predicted phases of these elements, in the same method. Most of those were relaxed by a learned potential and then loosely by DFT, which in a few left the potential's cell as it was.", "The energies of the metals with a U, and of O₂, F₂ and Cl₂, each have a shift that is fitted to measured formation enthalpies.", "The density takes Cm's mass number as 247.", "The states at the Fermi level are averaged over about 0.1 eV.", "A label such as Cu1 counts that element's sites, in the structure's order.", "Our list of phases has no other structure of this formula, so none was compared.", "Nearly all the compounds of Cm from which the hull is built are copies of like elements' compounds, so a missing competing phase is likelier than usual.", "r²SCAN+U can choose the wrong magnetic order, or give one to a crystal that really has none."], "caution": "Some of these results are doubtful; see the notes after them.", "values": {"formation_energy_eV_per_atom": -2.842, "energy_above_hull_meV_per_atom": 36, "band_gap_eV": 0.0, "states_at_fermi_level_per_eV_per_atom": 0.2, "unenhanced_sommerfeld_coefficient_mJ_per_K2_per_mol_of_atoms": 0.47, "density_g_per_cm3": 9.28, "volume_Å3_per_atom": 15.13, "magnetic_order": "antiferromagnetic", "kind_of_order_is_decided_in_this_method": true, "net_moment_μB_per_formula_unit": 0.0, "formation_energy_with_spin_orbit_eV_per_atom": -2.837, "band_gap_with_spin_orbit_eV": 0.0, "states_at_fermi_level_with_spin_orbit_per_eV_per_atom": 0.32, "dimensions_of_bonding": 3, "is_polar": true, "nearest_neighbours_Å": {"Cu–O": 2.02, "Cm–O": 2.34, "Ac–O": 2.44}, "neighbours": {"Cu1 and Cu2": "4 O at 2.02 to 2.03 Å [CuO₄ square]", "Ac1, Ac2 and Ac3": "8 O (4 at 2.44 to 2.46 and 4 at 2.78 to 2.82 Å) [AcO₈ cube]", "Cm": "8 O (4 at 2.34 and 4 at 2.69 Å) [CmO₈ cube]", "O1": "2 Cm at 2.34 Å and 2 Ac at 2.46 Å", "O2": "2 Cu at 2.02 Å (179° apart) and 4 Ac (2 at 2.78 and 2 at 2.82 Å)", "O3": "4 Ac (2 at 2.44 and 2 at 2.45 Å)", "O4": "2 Cu at 2.03 Å (177° apart), 2 Cm at 2.69 Å and 2 Ac at 2.82 Å"}, "shortest_distances_of_other_pairs_Å": {"Cu–Cm": 3.34, "Cu–Ac": 3.44, "Ac–Cm": 3.73, "Ac–Ac": 3.87}, "lowest_mixture_of_other_formulas": [{"formula": "Ac2CuO4", "space_group": "I4/mmm", "share_of_atoms": 0.75, "formation_energy_eV_per_atom": -2.903, "structure_is_from": "our own calculations"}, {"formula": "CuCm2O4", "space_group": "Cmce", "share_of_atoms": 0.25, "formation_energy_eV_per_atom": -2.802, "structure_is_by_analogy": true}], "energy_above_that_mixture_meV_per_atom": 36}, "structure": {"cell": {"a": 4.049, "c": 12.921}, "sites": [["Cu", "1a", 0, 0, 0], ["Cu", "1b", 0.5, 0.5, 0.4809], ["Ac", "1a", 0, 0, 0.3327], ["Ac", "1a", 0, 0, 0.6322], ["Ac", "1b", 0.5, 0.5, 0.8443], ["Cm", "1b", 0.5, 0.5, 0.1332], ["O", "2c", 0.5, 0, 0.2244], ["O", "2c", 0.5, 0, 0.4799], ["O", "2c", 0.5, 0, 0.738], ["O", "2c", 0.5, 0, 0.996]], "relaxed_in": "r²SCAN+U (U = 3 eV on Cu)", "before_relaxation": {"source": "a guess, made by putting other elements into another crystal's structure, with its cell estimated from like compounds, by learned potentials and a fit to DFT's volumes", "space_group": "P4mm", "cell": {"a": 4.039, "c": 12.782}, "sites": [["Cu", "1a", 0, 0, 0], ["Cu", "1b", 0.5, 0.5, 0.486], ["Ac", "1a", 0, 0, 0.3357], ["Ac", "1a", 0, 0, 0.6367], ["Ac", "1b", 0.5, 0.5, 0.8463], ["Cm", "1b", 0.5, 0.5, 0.1384], ["O", "2c", 0.5, 0, 0.2308], ["O", "2c", 0.5, 0, 0.4852], ["O", "2c", 0.5, 0, 0.7413], ["O", "2c", 0.5, 0, 0.9972]]}}, "notes_on_the_results": {"notes": ["Through its 4 O, Cu1 shares edges with 4 Ac and 4 Cm, and corners with 4 Cu (Cu–O–Cu 177°). Through its 4 O, Cu2 shares edges with 8 Ac, and corners with 4 Cu (Cu–O–Cu 179°). Through its 8 O, Ac1 shares a face with 1 Ac, edges with 4 Cu, 4 Ac and 4 Cm, and corners with 4 Ac. Through its 8 O, Ac2 shares a face with 1 Ac, edges with 4 Cu and 8 Ac, and corners with 4 Ac. Through its 8 O, Ac3 shares a face with 1 Cm, edges with 4 Cu and 8 Ac, and corners with 4 Cm. Through its 8 O, Cm shares a face with 1 Ac, edges with 4 Cu, 4 Ac and 4 Cm, and corners with 4 Ac.", "The formation energy is relative to Cu's fitted energy, fcc Ac, antiferromagnetic distorted double hcp Cm and O₂'s fitted energy.", "The relaxed crystal is itself among the listed phases, one built by analogy with a form of La₃NdCu₂O₈.", "Actinium and curium have no stable isotopes, so this crystal is radioactive.", "Occupations of the d shells' natural orbitals, out of 1 for each spin, with U = 3 eV on Cu: Cu1, majority 1.00 × 3, 0.98, 0.97 and minority 1.00 × 3, 0.97, 0.47; Cu2, majority 1.00 × 3, 0.97 × 2 and minority 1.00, 0.99 × 2, 0.97, 0.53.", "The electrons with a U may settle in several states, and this is the lowest that a search found in this cell.", "The crystal comes out as a metal with its U, which suits insulators: a U favours moments, and an order of charges or orbitals that would open a gap can be missed."]}, "run_times": {"relaxation_and_ground_state": ["r²SCAN+U single point, 12 runs (spin-polarised): from 1.7 min (14 atoms, 100 k-points, light settings) to 4.7 min (28 atoms, 18 k-points, light settings) on 4 vCPUs (Intel Xeon), summing to 35 min.", "r²SCAN+U single point, 10 runs (spin-polarised): from 51 s (28 atoms, 64 k-points, light settings) to 8.4 min (28 atoms, 210 k-points) on 16 vCPUs (Intel Xeon), summing to 23 min.", "r²SCAN+U relaxation, 2 runs (spin-polarised): 4.7 min (14 atoms, 243 k-points, 7 steps) and 13 min (28 atoms, 100 k-points, 8 steps) on 16 vCPUs (Intel Xeon).", "r²SCAN+U search for the lowest filling of the orbitals (28 atoms, 8 k-points, spin-polarised, light settings): 11 min on 4 vCPUs (Intel Xeon).", "r²SCAN+U single point with band energies (28 atoms, 210 k-points, bands at 130 k-points, spin-polarised): 11 min on 16 vCPUs (Intel Xeon).", "r²SCAN+U single point with density of states (28 atoms, 75 k-points, 600-point k-mesh for the density of states, spin-polarised): 5.5 min on 16 vCPUs (Intel Xeon).", "r²SCAN+U+SOC single point with density of states (28 atoms, 75 k-points, 600-point k-mesh for the density of states): 59 min on 16 vCPUs (Intel Xeon).", "Together these used 34 vCPU-hours."]}}